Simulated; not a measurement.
{"formula": "Y6As3P2S", "space_group": "C2/m", "property": "relaxed structure and formation energy", "method": {"name": "r²SCAN", "program": "dft", "known_error": "On compounds other than oxides and halides in our tests, it missed measured formation enthalpies by 0.06 eV per atom and volumes by 1.6% on average. Its competing phases and elements may have used any of our builds. Put on one zero, their energies agreed within 0.13 meV per atom in nine of ten, but about one magnetic run in fifty ended in another state."}, "notes": ["A learned potential took the relaxation's first steps, and DFT finished it. No distortion of lower symmetry was looked for, except any that an order of spins or orbitals brings, so the crystal may be unstable against one.", "The hull is built from a list of measured and predicted phases of these elements, in the same method. Most of those were relaxed by a learned potential and then loosely by DFT, which in a few left the potential's cell as it was.", "In our tests the cohesive energies of 22 transition metals missed by 0.4 eV per atom on average, and a compound carries its elements' errors in proportion.", "The states at the Fermi level are averaged over about 0.1 eV.", "A label such as Y1 counts that element's sites, in the structure's order.", "The formation energy is relative to hcp Y (ferromagnetic in r²SCAN, unlike the real metal; the moments lower that metal by about 40 meV per Y atom), black As (not its usual form), black P (measured enthalpies usually start from red P or else from white P, which lies higher) and orthorhombic S₈.", "Our list of phases has no other structure of this formula, so none was compared."], "structure": {"cell": {"a": 17.652, "b": 4.053, "c": 8.101, "beta": 103.26}, "sites": [["Y", "4i", 0.1675, 0, 0.5883], ["Y", "4i", 0.1684, 0, 0.08], ["Y", "4i", 0.4983, 0, 0.2474], ["As", "2a", 0, 0, 0], ["As", "4i", 0.3348, 0, 0.6658], ["P", "4i", 0.3342, 0, 0.1685], ["S", "2c", 0, 0, 0.5]], "relaxed_in": "r²SCAN", "before_relaxation": {"source": "a calculated one from the Alexandria database", "space_group": "C2/m", "cell": {"a": 17.664, "b": 4.057, "c": 8.116, "beta": 103.21}, "sites": [["Y", "4i", 0.1671, 0, 0.5887], ["Y", "4i", 0.1685, 0, 0.0792], ["Y", "4i", 0.4981, 0, 0.2481], ["As", "2a", 0, 0, 0], ["As", "4i", 0.3346, 0, 0.666], ["P", "4i", 0.3341, 0, 0.1684], ["S", "2c", 0, 0, 0.5]]}}, "values": {"formation_energy_eV_per_atom": -1.947, "energy_above_hull_meV_per_atom": 8, "cohesive_energy_eV_per_atom": 5.53, "band_gap_eV": 0.0, "states_at_fermi_level_per_eV_per_atom": 0.16, "unenhanced_sommerfeld_coefficient_mJ_per_K2_per_mol_of_atoms": 0.38, "density_g_per_cm3": 5.02, "volume_Å3_per_atom": 23.5, "magnetic_order": "none", "dimensions_of_bonding": 3, "is_polar": false, "nearest_neighbours_Å": {"Y–P": 2.82, "Y–As": 2.86, "Y–S": 2.88}, "neighbours": {"Y1": "2 P at 2.83 Å, 3 As (1 at 2.87 and 2 at 2.88 Å) and 1 S at 2.88 Å [YP₂As₃S octahedron]", "Y2": "3 P at 2.85 Å and 3 As (1 at 2.89 and 2 at 2.90 Å) [YP₃As₃ octahedron]", "Y3": "1 P at 2.82 Å, 3 As (2 at 2.86 and 1 at 2.87 Å) and 2 S at 2.88 Å [YPAs₃S₂ octahedron]", "As1 and As2": "6 Y at 2.86 to 2.90 Å", "P": "6 Y (1 at 2.82, 2 at 2.83 and 3 at 2.85 Å)", "S": "6 Y at 2.88 Å"}, "shortest_distances_of_other_pairs_Å": {"Y–Y": 3.97}, "lowest_mixture_of_other_formulas": [{"formula": "Y6As5S", "space_group": "C2/m", "share_of_atoms": 0.5, "formation_energy_eV_per_atom": -1.928, "structure_is_from": "Alexandria"}, {"formula": "Y5P4S", "space_group": "I4/m", "share_of_atoms": 0.417, "formation_energy_eV_per_atom": -2.014, "structure_is_from": "Alexandria"}, {"formula": "YAs", "space_group": "Fm-3m", "share_of_atoms": 0.083, "formation_energy_eV_per_atom": -1.816, "structure_is_from": "the Materials Project"}], "energy_above_that_mixture_meV_per_atom": 8}, "notes_on_the_results": {"notes": ["Through its 3 As, 2 P and 1 S, Y1 shares edges with 12 Y, and corners with 6 Y (Y–P/As/S–Y 178 to 180°). Through its 3 As and 3 P, Y2 shares edges with 12 Y, and corners with 6 Y (Y–P/As–Y 178 to 180°). Through its 3 As, 1 P and 2 S, Y3 shares edges with 12 Y, and corners with 6 Y (Y–P/As/S–Y 178 to 180°).", "No lower state came from starting with parallel spins."]}, "run_times": {"relaxation_and_ground_state": ["The learned potential PET-MAD, first guess at the structure, which DFT may not use (12 atoms): 13 s on 4 vCPUs (AMD EPYC).", "r²SCAN single point, 2 runs (12 atoms): 17 s (135 k-points, light settings) and 20 s (36 k-points, spin-polarised) on 4 vCPUs (AMD EPYC).", "r²SCAN single point, 3 runs (12 atoms): from 10 s (135 k-points, spin-polarised, light settings) to 13 s (288 k-points) on 16 vCPUs (AMD EPYC), summing to 35 s.", "r²SCAN relaxation (12 atoms, 162 k-points, 4 steps): 14 s on 16 vCPUs (AMD EPYC).", "r²SCAN single point with band energies (12 atoms, 160 k-points, bands at 225 k-points): 14 s on 16 vCPUs (AMD EPYC).", "Together these used 20 vCPU-minutes."]}}